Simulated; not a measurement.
{"film": "amorphous Ga₂O₃", "defect": "one added H", "series": "Added H atoms in amorphous Ga₂O₃, from site to site", "method": "Plane-wave PAW DFT in our DFT code, at the one k-point (¼, ¼, ¼) and at the film's own fixed lattice. r²SCAN found the structures, with the middle of a smooth cutoff at 330 eV in the searches and then at 540 eV. HSE06, DD-PBE0 and HISS are single points at those structures, at 510 eV. DD-PBE0 has 1/ε∞ = 0.307 of exact exchange, by the film's calculated ε∞, and HISS is a double range-separated hybrid. An even number of electrons was relaxed without spin, and then tested for a lower magnetic state in r²SCAN, but in the hybrids only at saddles with a narrow gap. \"HSE06, relaxed\" is no single point, but has each structure converged again in HSE06. At each charge DFT relaxed starting structures about the site, and for a full shell that stayed there a learned potential proposed more. The lowest form at the site was taken, which needn't be the lowest in the cell. Where hops were searched, it then settled, step by step, into any lower minimum that it reaches with its electrons kept, either over less than 0.2 eV or, if that minimum is no hop away, by a way no higher than its lowest hop. Values are for the settled form unless they say otherwise. H was searched throughout one sphere, of radius 3.5 Å about an O, so its forms lie at different places. At +1 it's a hydroxyl. At −1 it was searched as H⁻ on metal, and separately as a hydroxyl beside two electrons that metals trap within 4.2 Å of the H, and a level takes the lower of those in each method unless it says otherwise. That second search mostly began by drawing two metals together as the O between them made way. It had no learned potential, hops or settling, so how fast its form arises is unknown, and charge 0 wasn't started from it. A formation energy has the Fermi level at the conduction edge, counts O from ½O₂ and H from ½H₂ at rest, and has Kumagai and Oba's correction for a charge's images. A level (q/q′) is the Fermi level at which those charges tie. Levels are counted from the same method's conduction edge in the perfect cell, with its atoms at rest, so a negative one is in the gap and a positive one in the band. That edge is at Γ, from a 2×2×2 mesh. Electrons that spread over more than a quarter of the atoms are the band's, and give no value. Atoms' shares and charges, lengths and harmonic wavenumbers are r²SCAN's. A free energy adds the ideal gas and three modes for each atom that comes or goes, and no other change in the film's vibrations or edges. To see whether the glass itself had relaxed, each full shell's form was undone, with any missing O put back in the best of up to 25 holes. A form one hop away wasn't, and may include such a gain. It's the end of one of the lowest few hops, and others may end lower. In, Ga and Zn count as bonded to O within 2.65, 2.35 and 2.5 Å, and to H within 2.45, 2.2 and 2.25. A bond to O is broken or made if it passes that by 0.15 Å on both sides. Coordinates are in Å from the O, the vacant site, the H or the middle of two H.", "film's_making": "The film is modelled by 8 cubic, periodic and stoichiometric cells of 180 atoms, with no surface and no hydrogen of their own. A learned potential cooled each from a melt, at 10 K/ps from 1,900 to 700 K, at no pressure. r²SCAN relaxed the cells to zero pressure, though a cube keeps a shear stress of about 1 GPa, and aged them: it put a vacancy (neutral, and +2) or a proton at each O, or a hydride beside each metal atom, relaxed, undid that and relaxed again, and kept any form that was over 0.04 eV lower with no O–O or metal–metal bond. A wider search can still find lower ones. A sputtered or ALD film isn't made so, and its structure may differ.", "known_errors": "At 34 sites r²SCAN's search was repeated with twice the effort and another seed. Of their 60 forms, 49 kept their energy within 0.05 eV. Seven came out lower, by up to 0.4 eV (about 30% of r²SCAN's gap), and four higher, by up to 0.75. Forms in five compositions were relaxed again in cells eight times as large, in r²SCAN at the lower cutoff and with no new search. Some bare vacancies then gave their electrons to the band, and fell by 0.4 to 1.5 eV (30% of r²SCAN's gap or more), so the small cell can hold forms that a film wouldn't. They were all three neutral ones whose filled level lay within 0.3 eV of the conduction edge, three of 13 from there to 0.7, and seven of nine at +1 within 0.6, but none of 13 deeper forms. With electrons kept at the defect, 39 levels moved by 0.05 eV (root mean square; 4% of that gap), and 81 formation energies by 0.06, but 20 others, in which more than five atoms move over 0.5 Å, by 0.18 (15%). At the same structures, 16 r²SCAN levels differed in VASP by 0.04 eV, and 40 formation energies by 0.07 (root mean squares; 3 and 5% of the gap). From each method's conduction edge, 29 levels lay on average 0.57 eV higher in r²SCAN than in the RPA with G₀W₀'s edge, and 0.40 higher in HSE06 (19 and 14% of G₀W₀'s gap). DD-PBE0's and HISS's differed from the RPA's by 2 and 5% of it (root mean squares), though their gaps are 17% wider. Those tests were made before the hydroxyl was searched at −1. With about twice the starts its energy stayed within 0.05 eV at 17 of 24 sites, fell at six, by up to 0.3 eV (about 25% of r²SCAN's gap), and rose at one, by 0.4. A site then also starts from the whole cell's other minima, which lowered about one in eight, by a median of 0.3 eV and up to 1.2. Others may be missed by as much. In cells eight times as large, 20 forms with two electrons trapped beside one H were relaxed again too. Five of the nine whose filled level lay over r²SCAN's conduction edge or within 0.3 eV of it gave them to the band, but none of 11 deeper ones. With their electrons kept, their levels moved by 0.05 eV (root mean square; 3% of r²SCAN's gap). With the hydroxyl, 13 r²SCAN levels differed in VASP by 0.02 eV (2% of the gap), and 11 lay on average 0.57 eV over the RPA's, HSE06's 0.36 over, DD-PBE0's 0.04 under and HISS's 0.06 over (19, 12, 1 and 2% of G₀W₀'s gap). The correction for images puts its whole charge at the H, which by a model of two point charges lowers its level by about 0.02 eV.", "lab_check": "We found no measured thermodynamic level or formation energy of this defect in an amorphous film, so those and their trends with composition are unchecked. r²SCAN and HSE06 make H a shallow donor in crystalline ZnO, In₂O₃ and β-Ga₂O₃, as H or muonium is observed to be, while DD-PBE0 and HISS put its (+1/−1) level 0.3 eV under β-Ga₂O₃'s conduction edge. In dense amorphous InGaZnO₄ each method makes the lowest H⁺ stabler than the lowest H⁻ up to the conduction edge, in all eight cells, and in HSE06 no neutral atom was stable at any of 58 sites, as measured carriers and muons imply. A hydroxyl beside two trapped electrons, which was searched after that check, is stabler than the cell's lowest H⁺ at the edge in one of them in DD-PBE0 and HISS, and in none in r²SCAN or HSE06. With no bar set, H⁻'s filled level there (at the 50 or so sites where it stood out from the valence band) was on average 27% shallower in HSE06 than a measured state that grows with H but may be OH's, and 3 to 6% deeper in HISS and DD-PBE0. Five of hydrogen's harmonic wavenumbers in crystalline ZnO and In₂O₃ were 5.3% from measured ones in r²SCAN (root mean square, with the stretches' anharmonicity taken out), which just misses our bar of 5%. HSE06's gap of amorphous InGaZnO₄ is 21% under measured ones, and DD-PBE0's and HISS's are 8 to 9% over.", "cell": {"atoms": "Ga72 O108", "side_Å": 12.8, "film's_density_g/cm³": 5.26}, "site": "cell 7, site 166, an O that was chosen at random, apart from its cell's others", "cell's_gap_eV": {"r²SCAN": 2.29, "HSE06": 3.44, "DD-PBE0": 4.74, "HISS": 4.49, "HSE06, relaxed": 3.46}, "calculated_static_permittivity_in_the_correction": 11.1, "charges": [{"charge": "+1", "starting_structures": "65, of which 12 went to another place or bonding", "hydrogen_is": "a hydroxyl", "hydrogen": [{"nearest_O_Å": 0.978, "next_O_Å": 1.91, "between_those_O_Å": 2.89, "nearest_O's_metals": "Ga at 1.88 Å (4 O), Ga at 1.96 Å (6 O)", "Bader_charge_e": 0.6}], "from_the_chosen_site_Å": 2.51, "film's_change": {"furthest_move": "Ga by 0.34 Å", "bonds_broken": "2 Ga–O"}, "atoms_within_3.5_Å_xyz": "H 0.00 0.00 0.00; O 0.32 -0.68 0.62; O -0.54 1.42 -1.16; Ga 1.95 -1.39 -0.01; O -0.71 1.53 1.75; Ga -0.03 2.45 0.29; Ga -0.21 -0.24 2.45; O 1.73 1.88 0.41; Ga -2.14 0.59 -1.40; O 1.23 -1.65 -1.75; O -2.02 -1.28 -1.33; Ga -1.65 -2.45 0.09; O -2.01 -1.47 1.76; Ga 2.65 1.44 -1.17; O 3.31 -0.23 -0.49; O 1.50 0.40 3.03", "H's_wavenumbers_cm⁻¹": [3450, 1132, 817], "formation_energy_eV": {"r²SCAN": -0.14, "HSE06": 0.09, "DD-PBE0": 0.59, "HISS": 0.38, "HSE06, relaxed": 0.1}, "of_which_the_images'_correction_in_r²SCAN_eV": 0.12, "to_add_for_a_free_energy_eV": {"for its H, against 0.05 bar of H₂": {"100 °C": 0.45}}}, {"charge": "0", "searched_without": "any start from the hydroxyl beside trapped electrons, which with one electron may be a form too, and the lowest", "starting_structures": "2, of which 2 gave electrons to the conduction band", "no_form": "r²SCAN found none here, and the hybrids weren't tried."}, {"charge": "−1", "searched_as": "H⁻ on metal", "starting_structures": "45, of which 7 went to another place or bonding and 4 gave electrons to the conduction band", "hydrogen_is": "H on metal", "hydrogen": [{"nearest_O_Å": 2.298, "its_metals": "Ga at 1.64 Å (5 O), Ga at 2.02 Å (5 O)", "Bader_charge_e": -0.48}], "from_the_chosen_site_Å": 2.68, "film's_change": {"furthest_move": "O by 0.45 Å", "bonds_made": "1 Ga–O"}, "atoms_within_3.5_Å_xyz": "H 0.00 0.00 0.00; Ga 0.28 -0.85 -1.38; Ga 1.75 0.95 0.36; O -1.63 1.56 0.43; O 1.86 0.25 -1.42; O 0.61 -2.33 -0.05; Ga 1.03 -1.78 1.69; O -0.64 -1.27 2.27; O 0.72 2.59 -0.24; O 0.95 1.48 2.05; O -0.72 0.81 -2.49; O 2.47 -0.69 1.15; Ga -0.73 2.40 -1.38; Ga -2.86 0.23 0.26; Ga -0.79 2.05 1.96; O -1.38 -1.69 -2.02; O -2.75 -1.64 0.35", "H's_wavenumbers_cm⁻¹": [1666, 987, 830], "highest_filled_Kohn–Sham_level_with_over_8%_on_H,_where_near_or_over_the_valence_edge_eV": {"r²SCAN": -1.74, "HSE06": -2.67, "DD-PBE0": -3.9, "HISS": -3.53, "HSE06, relaxed": -2.69}, "formation_energy_eV": {"r²SCAN": 0.92, "HSE06": 0.71, "DD-PBE0": 0.16, "HISS": 0.34, "HSE06, relaxed": 0.69}, "of_which_the_images'_correction_in_r²SCAN_eV": 0.14, "to_add_for_a_free_energy_eV": {"for its H, against 0.05 bar of H₂": {"100 °C": 0.33, "250 °C": 0.46}}}, {"charge": "−1", "searched_as": "a hydroxyl beside two trapped electrons", "starting_structures": "89, of which 26 went to another place or bonding, 5 gave electrons to the conduction band and 2 trapped their charge elsewhere in the film", "hydrogen_is": "a hydroxyl", "hydrogen": [{"nearest_O_Å": 0.978, "next_O_Å": 1.86, "between_those_O_Å": 2.64, "nearest_O's_metals": "Ga at 1.92 Å (3 O), Ga at 1.96 Å (5 O)", "Bader_charge_e": 0.64}], "trapped_electrons": {"of_the_highest_filled_level": "Ga with 3 O has 22% (and gains 0.67 e), Ga with 3 O has 20% (and gains 0.52 e)", "closest_of_those_metals": "Ga–Ga at 2.33 Å, against 3.07 in the perfect film"}, "from_the_chosen_site_Å": 3.38, "film's_change": {"furthest_move": "O by 0.95 Å", "move_over_0.5_Å": "3 O and 1 Ga", "bonds_broken": "2 Ga–O", "bonds_made": "1 Ga–O"}, "atoms_within_3.5_Å_xyz": "H 0.00 0.00 0.00; O -0.58 0.78 -0.13; O 0.21 -1.63 -0.88; O 1.14 -0.33 1.53; Ga -1.70 0.66 -1.69; Ga -0.09 2.35 0.94; Ga 1.59 -2.10 1.07; Ga 0.02 -0.12 2.91; Ga -1.38 -2.54 -1.08; O 2.71 1.23 -0.87; O -0.44 1.61 2.62; Ga 2.78 0.66 1.22; O -2.50 -1.02 -1.81; O 1.79 2.37 1.33; O 0.33 3.20 -0.71; O -2.43 -2.24 0.48; Ga 1.63 -2.25 -1.88; O -0.04 -2.75 1.96; O 3.26 -1.08 0.58", "H's_wavenumbers_cm⁻¹": [3488, 910, 719], "trapped_electrons'_Kohn–Sham_level_eV": {"r²SCAN": -1.4, "HSE06": -2.2, "DD-PBE0": -3.37, "HISS": -2.93, "HSE06, relaxed": -2.14}, "formation_energy_eV": {"r²SCAN": 0.79, "HSE06": 0.62, "DD-PBE0": 0.13, "HISS": 0.35, "HSE06, relaxed": 0.6}, "of_which_the_images'_correction_in_r²SCAN_eV": 0.13, "to_add_for_a_free_energy_eV": {"for its H, against 0.05 bar of H₂": {"100 °C": 0.43}}, "relaxed_at_+1,_in_r²SCAN_at_the_lower_cutoff": {"over_the_form_given_at_+1_eV": 0.77, "film's_furthest_atom_from_its_first_place_Å": 0.39}}], "level_(+1/−1)_from_the_conduction_edge_eV": {"r²SCAN": 0.46, "HSE06": 0.27, "DD-PBE0": -0.23, "HISS": -0.02, "HSE06, relaxed": 0.25}, "that_level_with_each_form_at_−1_eV": {"searched as H⁻ on metal": {"r²SCAN": 0.53, "HSE06": 0.31, "DD-PBE0": -0.21, "HISS": -0.02, "HSE06, relaxed": 0.29}, "searched as a hydroxyl beside two trapped electrons": {"r²SCAN": 0.46, "HSE06": 0.27, "DD-PBE0": -0.23, "HISS": -0.02, "HSE06, relaxed": 0.25}}, "stable_charge_at_the_conduction_edge,_before_any_hop": {"r²SCAN": "+1", "HSE06": "+1", "DD-PBE0": "−1", "HISS": "−1", "HSE06, relaxed": "+1"}, "those_methods_agree_on_it": false, "note_on_the_runs": "A run of rough relaxations has up to four, with the time of all and the steps of the longest.", "run_times": ["rough r²SCAN relaxations of a search, in our DFT code, 33 runs (180 to 181 atoms): 70 to 579 s each on 8 vCPUs (AMD EPYC, Intel Xeon).", "relaxations with a learned potential, and not DFT, 2 runs (181 atoms): 5 to 6 s each on one shared H100.", "r²SCAN relaxation and single point, in our DFT code, 3 runs (181 atoms): 211 to 407 s each on 8 vCPUs (AMD EPYC, Intel Xeon).", "single points in HSE06, DD-PBE0, HISS, with the search for lower states, in our DFT code, 3 runs (180 to 181 atoms): 42 to 66 s each on one H200.", "HSE06 relaxation and single point, in our DFT code, 3 runs (180 to 181 atoms): 19 to 27 s each on one H200.", "r²SCAN force constants by finite differences, in our DFT code, 3 runs (181 atoms): 287 to 428 s each on 8 vCPUs (AMD EPYC).", "the molecule H₂ in each method, in our DFT code (2 atoms): 47 s on one H200.", "rough r²SCAN relaxations of a search, in our DFT code, 25 runs (180 to 181 atoms): 272 to 2,160 s each on 4 vCPUs (AMD EPYC, Intel Xeon).", "single points in HSE06, DD-PBE0, HISS, with the search for lower states, in our DFT code (181 atoms): 62 s on one H100.", "HSE06 relaxation and single point, in our DFT code (181 atoms): 31 s on one H100.", "rough r²SCAN relaxations of a search, in our DFT code (180 atoms): 12 s on one H200.", "r²SCAN relaxation and single point, in our DFT code (180 atoms): 14 s on one H200.", "single points in r²SCAN, HSE06, DD-PBE0, HISS, with the search for lower states, in our DFT code (180 atoms): 116 s on one H200.", "single points in HSE06, with the search for lower states, in our DFT code (180 atoms): 36 s on one H200."]}